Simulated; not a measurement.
{"formula": "WO3", "space_group": "P2_1/c", "property": "an insulator's gap by self-consistent GW, the same whatever the starting functional", "method": {"name": "QSGW, starting from the crystal as relaxed in r²SCAN", "program": "VASP 6.6.1; our DFT code", "as_run": ["QSGW, by VASP on top of our DFT code's G₀W₀, on the structure that r²SCAN relaxed in our DFT code, without spin–orbit coupling or phonons. Starting from HSE06, the levels and orbitals are iterated in both G and the screening."], "by_quantity": ["band gap, least direct gap: QSGW"], "in_general": "Quasiparticle self-consistent GW iterates the levels and orbitals until they reproduce themselves, so it doesn't depend on the starting functional. Its screening lacks the attraction between electrons and holes and is too weak, so its gaps were 0.55 eV wider than measured ones on average over 154 crystals (Großmann and colleagues, 2025). Spin–orbit coupling and phonons, which both narrow gaps, are left out. Our DFT code calculates the first step and VASP the further cycles. Our own scripts extrapolate the first step in plane waves and k-points, add the cycles' change, corrected for their coarse mesh, and interpolate onto denser bands."}, "notes": ["QSGW, by VASP on top of our DFT code's G₀W₀, on the structure that r²SCAN relaxed in our DFT code, without spin–orbit coupling or phonons. Starting from HSE06, the levels and orbitals are iterated in both G and the screening."], "structure": {"cell": {"a": 7.341, "b": 7.554, "c": 10.603, "beta": 133.12}, "sites": [["W", "4e", 0.0331, 0.0301, 0.2807], ["W", "4e", 0.4688, 0.5255, 0.7168], ["O", "4e", 0.0229, 0.2406, 0.7352], ["O", "4e", 0.2134, 0.0107, 0.9951], ["O", "4e", 0.2237, 0.0356, 0.5055], ["O", "4e", 0.2787, 0.5339, 0.2787], ["O", "4e", 0.2801, 0.5336, 0.7807], ["O", "4e", 0.5025, 0.7405, 0.2205]], "relaxed_in": "r²SCAN", "starting_structure": "a measured one from the Crystallography Open Database"}, "values": {"band_gap_by_QSGW_in_eV": 4.12, "least_direct_gap_by_QSGW_in_eV": 4.12}, "notes_on_the_results": {"notes": ["Band gap by QSGW: 4.12 eV, direct, at Γ. Other k-points, in another valley or along a flat band, lie so near an edge in energy that whether the gap is direct is too close to tell. Taken at face value, the valence band is about as high at the zone-boundary point k = (0, 0, 0.5) as at Γ, and the conduction band is 0.02 eV higher at the zone-boundary point k = (0, 0, 0.5) than at Γ. Here k is in the reciprocal axes of the conventional cell.", "Between the two edge states HSE06 gives a gap of 2.93 eV, one step of GW from it gives 3.43 and QSGW gives 4.12.", "Spin–orbit coupling narrows r²SCAN's gap by 0.08 eV, which isn't included."], "on_the_method": {"caveats": ["The numerical error is about ±0.11 eV, its largest part from the first step's extrapolations."], "uncertainty_of_the_calculation": {"band gap": "0.11 eV"}}}, "run_times": {"this_calculation": ["Our DFT code, G₀W₀@HSE06 quasiparticle energies with their ground state (32 atoms, 2×2×2 k-mesh, 1,102 bands, 100 eV screening cutoff): 21 min on 16 vCPUs (AMD EPYC).", "Our DFT code, G₀W₀@HSE06 quasiparticle energies with their ground state (32 atoms, 16 k-points, 1,102 bands, 100 eV screening cutoff): 28 min on 60 vCPUs (AMD EPYC).", "Our DFT code, G₀W₀@r²SCAN quasiparticle energies with their ground state, 2 runs (32 atoms, 2 k-points): 3.5 min (1,102 bands, 100 eV screening cutoff) and 19 min (1,232 bands, 105 eV screening cutoff) on 4 vCPUs (AMD EPYC).", "Our DFT code, G₀W₀@r²SCAN quasiparticle energies with their ground state (32 atoms, 2 k-points, 2,249 bands, 165 eV screening cutoff): 6.5 min on 16 vCPUs (AMD EPYC).", "Our DFT code, G₀W₀@r²SCAN quasiparticle energies with their ground state (32 atoms, 2 k-points, 4,269 bands, 260 eV screening cutoff): 26 min on 60 vCPUs (AMD EPYC).", "Our DFT code, r²SCAN+SOC single point with band energies (32 atoms, 3×3×3 k-mesh, with a search for the band edges over many further k-points): 17 min on 16 vCPUs (AMD EPYC)."]}}